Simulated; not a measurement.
{"formula": "FeAlO4", "space_group": "I4_1md", "property": "magnetic ground state among collinear orders", "method": {"name": "r²SCAN+U (U = 2.5 eV on Fe)", "program": "dft", "known_error": "On oxides and halides with a U in our tests, it told rightly whether a magnet has a net moment or is an antiferromagnet in 158 of 184, missed measured ordered moments by 0.3 μB on average, and gave an order to 10 of 11 that really have none. Its competing phases and elements may have used any of our builds. Put on one zero, their energies agreed within 0.13 meV per atom in nine of ten, but about one magnetic run in fifty ended in another state."}, "notes": ["The moments are spins alone, and a site's is that within a sphere whose radius is about 0.4 of its atom's shortest bond.", "A label such as O1 counts that element's sites, in the structure's order."], "caution": "Some of these results are doubtful; see the notes after them.", "values": {"magnetic_order": "antiferromagnetic", "kind_of_order_is_decided_in_this_method": true, "net_moment_μB_per_formula_unit": 0.0, "site_moments_μB": {"Fe": [2.73, -2.73, 2.52, -2.52], "O1": [0.07, -0.07], "O2": [0.04, -0.04, 0.0]}, "list_of_orders": [{"order": "spins opposed in 5/8 of the Fe–Fe pairs at 3.40 Å, 3/4 at 5.21 Å and 1/8 at 5.25 Å", "energy_meV_per_magnetic_atom": -16.8}, {"order": "the ground state's order (spins opposed in half of the Fe–Fe pairs at 3.40 Å, all at 5.21 Å and half at 5.25 Å)", "energy_meV_per_magnetic_atom": -15.9}, {"order": "spins opposed in 3/4 of the Fe–Fe pairs at 3.40 Å, half at 5.21 Å and 1/4 at 5.25 Å", "energy_meV_per_magnetic_atom": -15.5}, {"order": "spins opposed in all of the Fe–Fe pairs at 3.40 Å, none at 5.21 Å and all at 5.25 Å", "energy_meV_per_magnetic_atom": -10.4}, {"order": "parallel spins", "energy_meV_per_magnetic_atom": 0}]}, "structure": {"cell": {"a": 6.189, "c": 5.661}, "sites": [["Fe", "4a", 0, 0, 0], ["Al", "4a", 0, 0, 0.4823], ["O", "8b", 0, 0.304, 0.4842], ["O", "8b", 0, 0.3082, 0.9932]], "relaxed_in": "r²SCAN+U (U = 2.5 eV on Fe)", "starting_structure": "a calculated one from the Alexandria database"}, "ground_state": {"method": "r²SCAN+U", "program": "dft", "energy_above_hull_meV_per_atom": 198}, "notes_on_the_results": {"notes": ["By their coarse meshes of k-points, the list's energies can be several meV off.", "Spins are opposed in half of the Fe–Fe pairs at 3.40 Å. The spins form alternating (100) layers, 3.1 Å apart.", "This is the lowest state found from 13 collinear starts. The list's distances and energies, per Fe, are from rougher runs with fewer k-points, on the structure relaxed from parallel spins. With the two compared states relaxed and with the full k-points, this state lies 17.8 meV per Fe below parallel spins. The order that is lowest in the list has no final run to set against this one, so the pattern of the opposed spins is in doubt. The list leaves out further states, from −7.8 up.", "By our own fit to the orders' energies, the Fe–Fe pairs at 3.40 Å favour opposed spins, yet this order has half of them parallel. So a non-collinear order, which this search leaves out, may be lower.", "The electrons with a U may settle in several states, and this is the lowest that a search found in this cell.", "The crystal comes out as a metal with its U, which suits insulators: a U favours moments, and an order of charges or orbitals that would open a gap can be missed."]}}